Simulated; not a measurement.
{"formula": "Rb2ZnSnCl6", "space_group": "P1", "property": "spin–orbit splittings at the band edges", "method": {"name": "r²SCAN with spin–orbit coupling", "program": "dft", "known_error": "In our tests on 11 semiconductors with no atom heavier than tellurium, r²SCAN's split-off energies were typically 5% under the measured ones (in Carrier and Wei, arXiv:cond-mat/0403409), while its gaps are usually too narrow, and its spin splittings have had only one test against measurement (Sakano et al., arXiv:1205.3005)."}, "notes": ["The bands, and so the gap, were made self-consistent with spin–orbit coupling, with no atom moved.", "Coordinates of k are in the reciprocal axes of the conventional cell.", "The remaining notes are on the crystal's structure and ground state.", "The gap of a halide in r²SCAN+rVV10 is typically 25 to 35% too narrow, by our tests."], "caution": "The crystal's structure or ground state is in some doubt; see the notes after the results.", "structure": {"cell": {"a": 7.017, "b": 6.944, "c": 7.832, "alpha": 101.12, "beta": 111.37, "gamma": 113.48}, "sites": [["Rb", "1a", 0, 0, 0], ["Rb", "1a", 0.0638, 0.4953, 0.5167], ["Zn", "1a", 0.45, 0.169, 0.7229], ["Sn", "1a", 0.5318, 0.7532, 0.2458], ["Cl", "1a", 0.0849, -0.0077, 0.448], ["Cl", "1a", 0.0832, 0.5409, 0.1055], ["Cl", "1a", 0.4267, -0.0131, 0.9319], ["Cl", "1a", 0.5186, 0.5172, 0.8801], ["Cl", "1a", 0.5461, 0.4762, 0.4082], ["Cl", "1a", 0.6889, 0.0977, 0.6206]], "relaxed_in": "r²SCAN+rVV10", "starting_structure": "a calculated one from the Alexandria database"}, "values": {"r²SCAN_gap_without_the_coupling_eV": 3.55, "r²SCAN_gap_with_the_coupling_eV": 3.51, "valence_top_at": "zone-boundary point k = (0, 0, 0.5)", "conduction_bottom_at": "near k = (0.46, −0.46, 0)", "valence_spin_splitting_meV": 0, "valence_spin_splitting_coefficient_α_eV_Å": 0.05, "conduction_spin_splitting_meV": 7, "conduction_spin_splitting_coefficient_α_eV_Å": 0.09}, "ground_state": {"method": "r²SCAN+rVV10", "program": "dft", "energy_above_hull_meV_per_atom": 38, "magnetic_order": "none"}, "notes_on_the_results": {"notes": ["Without the coupling, neither edge is a threefold level that lies clear of the other bands, so no split-off energy is given.", "Spins at the valence edge: the band's two branches lie within 1 meV of each other. Near the zone-boundary point k = (0, 0, 0.5) they part by 2αk, with a linear coefficient α of 0.05 eV Å roughly along [0 1 1] and next to nothing across it. The spins keep mostly to one axis, roughly along [2 −1 0]. Their component along it makes up 92% of their squared length, with each direction of k weighted by its splitting squared. Rashba's pattern makes up 39% of the spins' squared length, with the same weights.", "Spins at the conduction edge: the band's two branches lie 7.3 meV apart. The edge lies 0.045 Å⁻¹ from the zone-boundary point k = (0.5, −0.5, 0), where time reversal makes them meet, and 1.2 meV lower than the band there. Near that point they part by 2αk, with a linear coefficient α of 0.09 eV Å roughly along [3 −2 3], 0.07 roughly along [3 −1 −3], and next to nothing at right angles to both. The spins mix Rashba's pattern with a radial one. Their component along any one axis makes up at most 59% of their squared length, with each direction of k weighted by its splitting squared. Rashba's pattern makes up 38% of the spins' squared length, with the same weights.", "The remaining notes are on the crystal's structure and ground state.", "The crystal's relaxation moved far from the starting structure."]}, "run_times": {"this_property": ["r²SCAN single point (10 atoms, 36 k-points): 13 s on 4 vCPUs (Intel Xeon).", "r²SCAN single point (10 atoms, 150 k-points): 6 s on 16 vCPUs (AMD EPYC).", "r²SCAN single point with band energies, 2 runs (10 atoms, 36 k-points): 7 s (bands at 125 k-points) and 17 s (bands at 59 k-points) on 16 vCPUs.", "r²SCAN+SOC single point with band energies (10 atoms, 36 k-points, with a search for the band edges over many further k-points): 63 s on 16 vCPUs (Intel Xeon).", "Together these used 26 vCPU-minutes."]}}